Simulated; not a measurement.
{"formula": "ScMn2Al", "space_group": "P4mm", "property": "orbital make-up of the electronic states", "method": {"name": "r²SCAN, with Löwdin's projections of the states", "program": "our DFT code", "known_error": "In our tests on 61 crystals, our DFT code and VASP agreed within 0.05 eV on a centre and 1 point on a share nine times in ten, but another choice of orbitals often changes a share by 10 to 60% of itself, and typically moves a centre by 0.1 eV, or by 0.3 for an early metal's d and 0.7 for a metal's p."}, "notes": ["Our DFT code projects the states on free atoms' orbitals, made orthogonal by Löwdin's method, and our own script averages over energy, so counts and shares are approximate.", "A shell's centre is the mean energy of the middle 80% of its filled states, over all its element's atoms, and its marks are the means around their 10% and 90% points. Its count includes its share of the bonds, so a formally empty shell has one too.", "Energies are from the Fermi level, and states are counted down to −12 eV, or −17 for Sc 3d and Al 3p. A shell may have gaps between its marks, so its centre is a mean and needn't be a level. Weight in a distant band can pull a mark far out, and the centre too.", "Densities of states are of both spins, and are converged to about 5%, except beside narrow peaks and in dips. Those at the Fermi level are averaged over about 0.1 eV, so beside a steep edge they take in its tail.", "The rest of the states lies in shells that aren't named, such as most elements' outer s, or in no orbital, as between the atoms. Most metals' empty p shells aren't projected on, so their neighbours' counts and shares take in part of that weight.", "The d shell of Sc is wide enough to take in part of the neighbours' states, so its weight in the filled states and at the Fermi level can be too high.", "The remaining notes are on the crystal's structure and ground state.", "r²SCAN can give a metal moments that are too large, or that the real one lacks, and can choose the wrong order.", "r²SCAN's large moments on Mn made several metals' volumes over 5% too large in our tests."], "values": {"filled_shells": {"Sc 3d": {"electrons_per_atom": 2.0, "centre_eV": -1.3, "lower_mark_eV": -3.7, "upper_mark_eV": -0.3}, "Mn 3d": {"electrons_per_atom": 5.6, "centre_eV": -2.97, "lower_mark_eV": -4.2, "upper_mark_eV": -0.9}, "Al 3p": {"electrons_per_atom": 2.7, "centre_eV": -2.92, "lower_mark_eV": -6.4, "upper_mark_eV": -0.6}}, "states_at_the_fermi_level_per_eV_per_atom": 0.42, "mean_states_per_eV_per_atom_in_ranges_from_the_fermi_level": {"−1.5 to 0 eV": 0.73, "−0.3 to 0 eV": 0.64, "0 to 0.3 eV": 0.4, "0 to 1.5 eV": 0.87}, "shares_at_the_fermi_level_percent": {"Mn 3d": 48, "Sc 3d": 22, "Al 3p": 14, "the rest": 15}, "states_at_the_fermi_level_per_eV_per_atom_of_its_element": {"Sc 3d": 0.37, "Mn 3d": 0.41, "Al 3p": 0.24}}, "structure": {"cell": {"a": 3.063, "c": 7.1}, "sites": [["Sc", "1a", 0, 0, 0], ["Mn", "1a", 0, 0, 0.4737], ["Mn", "1b", 0.5, 0.5, 0.2713], ["Al", "1b", 0.5, 0.5, 0.6997]], "relaxed_in": "r²SCAN", "starting_structure": "a calculated one from the Alexandria database"}, "ground_state": {"method": "r²SCAN", "program": "our DFT code", "energy_above_hull_meV_per_atom": 81, "magnetic_order": "antiferromagnetic"}, "notes_on_the_results": {"notes": ["Within 1.5 eV of the Fermi level the density of states, per eV and atom and averaged over about 0.1 eV, is highest (2.07) at the upper end of that range. Within 1.5 eV of the Fermi level it is lowest (0.38) at +0.35 eV."]}, "run_times": {"this_property": ["Our DFT code, r²SCAN single point with density of states (8 atoms, 432 k-points, 2,205-point k-mesh for the density of states, spin-polarised): 20 s on 16 vCPUs (AMD EPYC)."]}}